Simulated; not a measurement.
{"formula": "Bi7Sb3", "space_group": "R3m", "property": "optical response and colour of a metal", "method": {"name": "r²SCAN+rVV10", "program": "dft", "known_error": "In our tests on 21 metals, its reflectance near 633 nm missed the measured one by 4 percentage points in the median, but by 19 to 28 in copper, TiN and AuAl₂, and in an earlier test by 38 in VN."}, "notes": ["The spectrum is that of independent particles, without local fields or spin–orbit coupling. The free electrons' damping isn't calculated, but taken as 0.1 eV. The transitions between bands are smeared by 0.1 eV, and their lifetimes, which would smooth peaks and dips, are left out.", "A reflectance is a flat surface's at normal incidence, and the colour is that of its mirror reflection in daylight. They and ε are means over polarisations. The film is free-standing and has that mean ε, and the sunlight is AM1.5G. The sphere is far smaller than the wavelength, and a value for a range is a mean over photon energy.", "Local fields would change ε most for light polarised perpendicular to its layers.", "The lowest plasmon is taken as the first energy at which ε₁ rises through zero with an ε₂ under 2, or under 5 if that zero is sharp. The strongest peak of energy loss can lie far higher. Over 8 eV ε₁ often grazes zero, so the plasmon can be many eV wide, and another zero could have counted. Its energy hasn't been tested against measurement."], "values": {"unscreened_plasma_energy_of_free_electrons_eV": 1.91, "polarisation_of_plasmon_and_onset": "none, as they are those of the mean ε", "lowest_plasmon_eV": 14.3, "interband_onset_eV": null, "reflectance_percent": {"450 nm": 79, "550 nm": 78, "633 nm": 73, "650 nm": 72}, "permittivity_at_633_nm": {"ε1": -14, "ε2": 48}, "interband_ε2": {"0.5 eV": 89, "0.75 eV": 71, "1 eV": 63, "1.25 eV": 62, "1.5 eV": 56, "2 eV": 47, "3 eV": 9.3, "5 eV": 3.4}, "plasmonic_quality_−ε1/ε2_at_633_nm": 0.3, "colour_CIELAB": {"L*": 90, "a*": -2, "b*": -2, "C*": 3}, "sunlight_absorbed_by_an_opaque_piece_percent": 28, "daylight_through_a_10_nm_film_percent": 9, "width_of_hyperbolic_range_eV": 0.0, "absorption_of_a_small_sphere_in_water_um2_per_um3": {"400 to 700 nm": 7.3, "700 to 1350 nm": 2.2}, "mean_interband_ε2_from_800_to_2500_nm": 67}, "structure": {"cell": {"a": 4.466, "c": 59.379}, "sites": [["Bi", "3a", 0, 0, 0], ["Bi", "3a", 0, 0, 0.0924], ["Bi", "3a", 0, 0, 0.1994], ["Bi", "3a", 0, 0, 0.292], ["Bi", "3a", 0, 0, 0.5978], ["Bi", "3a", 0, 0, 0.6943], ["Bi", "3a", 0, 0, 0.8009], ["Sb", "3a", 0, 0, 0.3998], ["Sb", "3a", 0, 0, 0.4935], ["Sb", "3a", 0, 0, 0.892]], "relaxed_in": "r²SCAN+rVV10", "starting_structure": "a guess, made by putting other elements into another crystal's structure, and relaxing or resizing it with learned potentials"}, "ground_state": {"method": "r²SCAN+rVV10", "program": "dft", "energy_above_hull_meV_per_atom": 12, "magnetic_order": "none"}, "notes_on_the_results": {"notes": ["With the transitions between bands, the lowest plasmon lies at 14.30 eV, where the mean ε₁ rises through zero and ε₂, with the free electrons' part, is 0.49.", "Up to 8 eV, the mean ε₂ of the transitions between bands has local peaks of 5.2 at 5.6 eV and 4.2 at 7.1 eV. It is already over 1 at 0.3 eV, the lowest energy that is looked at, so no onset is given. A clear window, in which it stays under 1 just above the plasmon, is looked for only where the plasmon lies under 5 eV.", "At 633 nm, by axis, ε is −23 + 41i across c and 3.8 + 62i along c. Depending on the polarisation, it reflects 75% across c and 69% along c, a contrast of 6 points.", "Between 0.5 and 5 eV, a small sphere of it in water absorbs with its most prominent peak at 4.67 eV, where its cross-section for each volume is 159 μm² per μm³ and ε is −3.7 + 2.9i for the polarisation that absorbs most. The sphere's plasmon needs ε₁ near −3.5 and a small ε₂.", "From 1.25 eV to 1.98 eV, ε₁ is negative for one polarisation and positive for another. But to count as hyperbolic it has to be larger in size than ε₂ in both, and no such range is 0.05 eV wide. Within that stretch it comes nearest at 1.69 eV, where ε is −18 + 50i across c and 19 + 50i along c."]}, "run_times": {"this_property": ["r²SCAN+rVV10 single point with independent-particle optics (10 atoms, 200 k-points, 167 bands, k·p interpolation between the k-points): 2.6 min on 4 vCPUs (AMD EPYC)."]}}